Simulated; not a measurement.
{"molecule": "PtF6", "what": "The cross section and rate for the ionisation of platinum hexafluoride by electrons, with its polarisability, in the gas", "formula": "F6Pt", "about": "Each species is calculated as one molecule in vacuum, in its lowest form found. Molecules are chosen to fill series, and some have never been made.", "series": ["The ions of MF6, in the gas", "The ions of PtFₙ, in the gas"], "method": {"structure": "The lowest form found of the neutral, a triplet, from starts that the learned potential OrbMol-v2 proposed. It was relaxed in ωB97X-D3(BJ), in PySCF.", "cross_section": "The binary-encounter-Bethe (BEB) model of Kim and Rudd (Phys. Rev. A 50, 3954), a formula with no fitted constant, on the binding and kinetic energies of Hartree–Fock orbitals from PySCF 2.15.1. Those are in def2-TZVP. The level with the largest share (99%) of the orbital that ωB97X-D3(BJ)'s ion lacks is moved to ωB97M-V's vertical ionisation energy, as is any that lies above that, and the others keep Hartree–Fock's energies, which are often too deep. The rates depend strongly on those levels, so they're rougher than the peak. It's the total over all the ions that a collision gives, but leaves out excitation followed by autoionisation. Orbitals of like energies are listed together. Atoms beyond Ne have that basis uncontracted, and SBKJC core potentials, after Huo and Kim (Chem. Phys. Lett. 319, 576). Ionisation from those cores is left out.", "on_G₀W₀'s_levels": "The same sum, on ωB97X-D3(BJ)'s orbitals in that basis, with their binding energies from PySCF's G₀W₀ (density-fitted, by analytic continuation), and with no level moved. Each estimates a band of the photoelectron spectrum, without spin–orbit coupling, though beyond about 20 eV a real band often breaks up into satellites. Levels that DFT puts deeper than 40 eV only keep DFT's energies, and are marked so. A level's make-up is Löwdin's, in the free atoms' orbitals. Each spin has levels of its own, which only roughly stand for the ion's multiplets.", "dipole_and_polarisability": "ωB97M-V without its VV10 term, in PySCF, with all electrons in x2c-TZVPPall and diffuse functions. The polarisability is the electronic part alone, from the dipole in small static fields."}, "checks_against_measurements": ["On 1 measured peak cross section of a transition metal's compound, BEB on Hartree–Fock's levels is off by 0.30 Å² (2.0%), but that is too few to judge. BEB on G₀W₀'s levels is off by 9.7%.", "The rates, and the cross sections away from the peak, aren't checked.", "On 23 measured first photoelectron bands of transition metals' compounds (mostly closed shells), G₀W₀ is off by a mean of 0.25 eV (2.6%) and at most 0.7 eV, which passes the limit of 5% that was set beforehand. Their deeper levels aren't checked.", "On 16 measured polarisabilities (of hydrides, halides, three metallocenes and OsO4), ωB97M-V is off by a mean of 0.31 Å³ (3.6%), which passes the limit of 6% that was set beforehand, as do its trends. It had no case like this one, so this counts as unchecked."], "doubts": ["Some of these results are doubtful; see the notes after them."], "vertical_ionisation_energy_eV": {"ωB97M-V": 14.07, "PBE0-D3(BJ)": 13.61, "r²SCAN-D4": 12.86, "B2GP-PLYP-D3(BJ)": 13.15}, "Hartree–Fock_orbitals_[binding_eV,kinetic_eV,electrons]": [[17.4, 92.9, 1, "moved to the ionisation energy"], [18.0, 87.7, 7], [18.4, 87.5, 2], [18.9, 91.8, 5], [19.3, 86.3, 2], [19.8, 89.6, 5], [20.2, 81.3, 3], [20.7, 82.1, 1], [21.2, 85.3, 2], [22.1, 71.0, 4], [23.4, 76.5, 1], [24.2, 76.7, 2], [24.3, 67.1, 1], [25.0, 77.0, 1], [25.3, 68.1, 1], [26.5, 69.0, 2], [44.3, 106.7, 7], [45.2, 104.4, 4], [46.2, 103.1, 1], [80.6, 65.4, 3], [84.7, 65.3, 3], [131.9, 50.1, 1], [135.0, 49.7, 1], [717.9, 1013.5, 12]], "BEB_cross_section_Å²": {"15 eV": 0.0132, "20 eV": 0.288, "30 eV": 2.73, "50 eV": 6.1, "70 eV": 7.74, "100 eV": 8.7, "200 eV": 8.47, "500 eV": 5.85, "1000 eV": 3.8}, "its_peak": {"eV": 130, "Å²": 8.91}, "BEB_rate_coefficient_for_Maxwellian_electrons_m³_per_s": {"kT = 2 eV": {"value": 5.8e-18, "with_the_methods'_highest_and_lowest_ionisation_energies": [5.8e-18, 8.2e-18]}, "kT = 3 eV": {"value": 1.4e-16, "with_the_methods'_highest_and_lowest_ionisation_energies": [1.4e-16, 1.6e-16]}, "kT = 5 eV": {"value": 2.4e-15, "with_the_methods'_highest_and_lowest_ionisation_energies": [2.4e-15, 2.5e-15]}, "kT = 10 eV": {"value": 2.6e-14, "with_the_methods'_highest_and_lowest_ionisation_energies": [2.6e-14, 2.7e-14]}}, "on_G₀W₀'s_levels": {"G₀W₀_levels_[binding_eV,kinetic_eV,electrons,make-up]": [[13.6, 93.1, 1, "64% F 2p, 35% Pt 5d"], [14.1, 93.5, 1, "68% F 2p, 31% Pt 5d"], [14.7, 93.7, 4, "84% F 2p"], [15.0, 86.7, 1, "100% F 2p"], [15.3, 85.2, 1, "99% F 2p"], [15.5, 93.8, 2, "100% F 2p"], [16.0, 90.8, 8, "99% F 2p"], [16.4, 89.3, 4, "99% F 2p"], [17.1, 83.1, 3, "97% F 2p"], [17.4, 83.7, 3, "98% F 2p"], [18.9, 77.1, 2, "86% F 2p"], [19.2, 64.6, 2, "51% Pt 5d, 49% F 2p"], [19.6, 64.4, 1, "64% Pt 5d, 35% F 2p"], [20.0, 64.8, 1, "67% Pt 5d, 32% F 2p"], [20.3, 78.8, 2, "52% F 2p, 38% Pt 5d"], [20.6, 65.4, 2, "68% Pt 5d, 31% F 2p"], [20.9, 79.7, 2, "53% F 2p, 36% Pt 5d"], [37.3, 107.9, 7, "95% F 2s"], [38.0, 105.2, 4, "88% F 2s"], [38.6, 102.8, 1, "84% F 2s"], [72.1, 65.2, 5, "99% Pt 5p", "DFT's"], [73.5, 65.2, 1, "99% Pt 5p", "DFT's"], [118.5, 50.6, 2, "99% Pt 5s", "DFT's"], [675.8, 1012.9, 12, "100% F 1s", "DFT's"]], "BEB_cross_section_Å²": {"15 eV": 0.0507, "20 eV": 1.43, "30 eV": 5.06, "50 eV": 9.09, "70 eV": 10.9, "100 eV": 11.8, "200 eV": 11.0, "500 eV": 7.36, "1000 eV": 4.72}, "its_peak": {"eV": 116, "Å²": 11.8}, "BEB_rate_coefficient_for_Maxwellian_electrons_m³_per_s": {"kT = 2 eV": 2.7e-17, "kT = 3 eV": 4.8e-16, "kT = 5 eV": 5.7e-15, "kT = 10 eV": 4.7e-14}, "agreement": "Its first level, at 13.61 eV, is 1% below ωB97M-V's vertical ionisation energy without its spin–orbit shift. Its peak is 33% above that on Hartree–Fock's levels, and its rate at kT = 3 eV is 232% above theirs."}, "in_ωB97M-V": {"dipole_moment_D": 0.0, "mean_polarisability_Å³": 9.01}, "atoms_in_ωB97X-D3(BJ)_Å": "Pt 0.000 0.000 0.000; F -0.359 1.774 0.231; F -0.587 -0.343 1.724; F 0.359 -1.774 -0.230; F 0.587 0.343 -1.724; F 1.719 0.266 0.637; F -1.719 -0.265 -0.637", "notes_on_the_results": {"doubts": ["ωB97M-V lies 0.47 eV outside the other functionals' range for the vertical ionisation energy, so the main value is unsure. In smaller compounds of transition metals where it did so, CCSD(T) usually lay towards the others.", "The spin–orbit shift, which is only rough for a transition metal's ions, is 0.30 eV for the vertical ionisation energy."]}, "run_times": ["ωB97X-D3(BJ) relaxations of a neutral species, with its vibrations, and its single points in four functionals and with spin–orbit coupling, and its ions at that structure, its Hartree–Fock orbitals and its dipole in small fields, in PySCF (7 atoms): 1,254 s on 8 vCPUs (AMD EPYC).", "ωB97X-D3(BJ) single points of a neutral and its cation, with the neutral's Hartree–Fock orbitals and G0W0 levels, in PySCF (7 atoms): 224 s on 8 vCPUs (AMD EPYC)."]}